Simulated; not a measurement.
{"formula": "LiNbO3", "space_group": "R-3", "property": "point defect", "of": {"defect": "O vacancy"}, "method": {"name": "HSE06 supercell at one k-point, with the atoms held where r²SCAN left them after a search in PBEsol, and corrected for its size", "program": "VASP 6.6.1, with our DFT code for the band gap and the permittivities, and pydefect 0.10.1 for the correction", "known_error": "Seven anion vacancies' levels were 0.5 eV from measured ones on average."}, "notes": ["Charges from +2 to −2 were calculated, in a supercell of 80 atoms whose images lie 10.4 Å apart. There, at one mean-value k-point, away from Γ, VASP relaxed eleven defect structures with PBEsol, and then, with r²SCAN, the best at each charge that the defect held. A relaxation stops, often at its first step in the second functional, once it is predicted to gain under 4 meV more in the first or 8 meV in the second, and that gain is counted. One that runs out of steps may have up to 50 meV left. The size correction (after Kumagai and Oba) uses a static permittivity of 11 to 27 by axis.", "The remaining notes are on the crystal's structure and ground state.", "A real form can lie above another if it is made at high pressure or temperature. DFT can also misrank two forms, as r²SCAN puts rutile above anatase, and hcp Co above bcc.", "In a wide-gap oxide of Ti, V, Nb, Ta, Mo or W, the gap in r²SCAN is typically 0 to 15% below the measured edge of absorption, by our tests."], "caution": "Some of these results are doubtful; see the notes after them.", "values": {"host_band_gap_eV": 5.5, "stable_charges": [2, 0, -1, -2], "further_charges_may_be_stable": true, "transition_levels": [{"charges": "+2/0", "above_valence_band_eV": 3.99, "below_conduction_band_eV": 1.51}, {"charges": "0/-1", "above_valence_band_eV": 4.72, "below_conduction_band_eV": 0.77}, {"charges": "-1/-2", "above_valence_band_eV": 4.79, "below_conduction_band_eV": 0.71}]}, "structure": {"cell": {"a": 5.209, "c": 14.218}, "sites": [["Li", "6c", 0, 0, 0.1432], ["Nb", "6c", 0, 0, 0.3562], ["O", "18f", 0.0289, 0.3173, 0.2556]], "relaxed_in": "r²SCAN", "starting_structure": "a measured one from the Crystallography Open Database"}, "ground_state": {"method": "r²SCAN", "program": "our DFT code", "energy_above_hull_meV_per_atom": 31, "magnetic_order": "none"}, "notes_on_the_results": {"notes": ["VASP then ran HSE06 on five of the defect's structures and on the perfect cell, with the atoms held. Those are the states that were stable in r²SCAN or might become so, and the hybrid hasn't tested any other charge. The valence-band top is the perfect cell's highest level, moved by r²SCAN's step from its k-point to the true top, and the gap of 5.5 eV is HSE06's by our DFT code.", "As the Fermi level rises through the gap, the defect's charge goes from +2 to 0, then −1, then −2. (+2/0) lies 3.99 eV above the valence-band top and 1.51 eV below the conduction-band bottom. It takes more than one electron at once, but there the charge +1 lies 0.01 eV higher, so near that a negative U isn't shown. (0/−1) lies 4.72 eV above the valence-band top and 0.77 eV below the conduction-band bottom. (−1/−2) lies 4.79 eV above the valence-band top and 0.71 eV below the conduction-band bottom.", "Counting from the valence-band top, the study from r²SCAN's energies, in the same gap, has (+2/+1) at 3.81 eV; (+1/0) at 3.94 eV; (0/−1) at 4.68 eV; (−1/−2) at 4.80 eV. Not all of that study's levels are settled.", "At a charge of +2, its 2 nearest Nb (at first 1.88 to 2.13 Å away) move by 0.2 to 0.5 Å outwards, and its 2 nearest Li (at first 2.14 to 2.25 Å away) move about 0.3 Å outwards. At a charge of 0, its 2 nearest Nb (at first 1.88 to 2.13 Å away) move about 0.05 Å outwards, and its 2 nearest Li (at first 2.14 to 2.25 Å away) move by 0.1 to 0.3 Å outwards. At a charge of −1, with one unpaired electron and 81% of the atoms' spin on two Nb, its 2 nearest Nb (at first 1.88 to 2.13 Å away) move about 0.05 Å outwards, and its 2 nearest Li (at first 2.14 to 2.25 Å away) move by 0.1 to 0.3 Å outwards. At a charge of −2, its 2 nearest Nb (at first 1.88 to 2.13 Å away) move by up to 0.2 Å outwards and 0.1 Å inwards, and its 2 nearest Li (at first 2.14 to 2.25 Å away) move by 0.1 to 0.3 Å outwards.", "The charge −1 is stable by only 0.04 eV, which is within this method's error, so it may not be stable at all. In the study in r²SCAN, the last electron at a charge of −1 and −2 is bound hardly more deeply, if at all, than one that traps itself in the perfect crystal, which gains 0.84 eV with its self-interaction avoided. So it may belong or pass to the host, and those charges may not be stable. In such a compound of Nb, HSE06's gap may be too wide as well as too narrow, and the levels' depths err with it.", "The remaining notes are on the crystal's structure and ground state.", "The crystal lies 31 meV per atom above another structure of this formula, a measured one (COD 2101175) in space group R3c."]}, "run_times": {"this_property": ["Our DFT code, r²SCAN single point (10 atoms, 98 k-points): 4 s on 4 vCPUs (AMD EPYC).", "Our DFT code, HSE06 single point with band energies (10 atoms, 4×4×4 k-mesh, bands at 3 k-points): 20 s on 16 vCPUs (AMD EPYC).", "Our DFT code, r²SCAN single point with band energies (10 atoms, 196 k-points, bands at 4 k-points): 6 s on 4 vCPUs (AMD EPYC).", "Our DFT code, r²SCAN DFPT Γ-point phonons, permittivity and Born charges with their ground state (10 atoms, 98 k-points, further k-points of its own for the field's response): 13 s on 16 vCPUs (AMD EPYC).", "pydefect, finite-size charge corrections, 17 runs: 2 to 3 s each on 4 vCPUs, summing to 38 s.", "Its runs, timed or not, include those on the perfect crystal, and the semilocal search for the defect's structures."]}}